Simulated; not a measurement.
{"formula": "LiI", "space_group": "Fm-3m", "property": "the elastic constants, and the bulk, shear and Young's moduli", "method": {"name": "small strains, starting from the crystal as relaxed in r²SCAN+rVV10", "program": "our DFT code", "run_in": "r²SCAN+rVV10", "as_run": ["Our DFT code strained the relaxed crystal, in r²SCAN+rVV10."], "in_general": "The cell is strained slightly along each independent direction, its atoms are relaxed, and the elastic constants are read from the stresses, in the ground state's own method and magnetic order. The moduli are Hill's means for a dense polycrystal at 0 K. They say how a perfect crystal gives at first, and nothing of when it yields or breaks. Our DFT code, VASP or ABINIT gives the forces and stresses, and our own scripts fit the constants to them. Outside our DFT code they also relax the atoms, and they correct VASP's stress for its cutoff."}, "notes": ["Our DFT code strained the relaxed crystal, in r²SCAN+rVV10."], "structure": {"cell": {"a": 5.964}, "sites": [["Li", "4a", 0, 0, 0], ["I", "4b", 0.5, 0.5, 0.5]], "relaxed_in": "r²SCAN+rVV10", "starting_structure": "a measured one from the Crystallography Open Database"}, "values": {"bulk_modulus_in_GPa": 23, "shear_modulus_in_GPa": 15, "Young's_modulus_in_GPa": 37}, "notes_on_the_results": {"notes": ["Elastic constants in GPa (atoms relaxed under strains of about 1%): C₁₁ = 40.9, C₁₂ = 13.6, C₄₄ = 16.4.", "A polycrystal, by Hill's mean: bulk modulus 22.7 GPa, shear modulus 15.3 GPa, Young's modulus 37.4 GPa, Poisson's ratio 0.23."]}, "run_times": {"this_calculation": ["Our DFT code, r²SCAN+rVV10 relaxation in a fixed cell for the elastic constants, 2 runs (2 atoms, 7×7×7 k-mesh, 1 step): 6 s each on 4 vCPUs (Intel Xeon)."]}}